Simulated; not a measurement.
{"formula": "CsAlSiO4", "space_group": "Pna2_1", "property": "Bader charges", "method": {"name": "r²SCAN, with Bader's analysis of the density", "program": "our DFT code", "known_error": "In our tests on over 100 crystals, our DFT code's and VASP's mean charges of an element differed by 0.01 e in the median, and by about 0.3 e at most, in perchlorates, where our DFT code's match a calculation with all the electrons."}, "notes": ["A Bader charge is not an oxidation state: in a salt it's usually smaller, and in an alloy it also counts how the atoms share the space.", "Our own script averages the atoms' charges, and gives any maximum of the density on a bond between two like atoms of a non-metal or metalloid to those atoms.", "The remaining notes are on the crystal's structure and ground state.", "The gap in r²SCAN is typically 20 to 30% too narrow, by our tests."], "structure": {"cell": {"a": 8.936, "b": 9.446, "c": 5.436}, "sites": [["Cs", "4a", -0.0007, 0.2017, 0], ["Al", "4a", 0.1834, 0.4158, 0.4912], ["Si", "4a", 0.1899, 0.5846, 0.991], ["O", "4a", 0.0098, 0.5883, 0.9908], ["O", "4a", 0.2476, 0.2438, 0.4552], ["O", "4a", 0.2517, 0.487, 0.766], ["O", "4a", 0.2519, 0.5192, 0.2484]], "relaxed_in": "r²SCAN", "starting_structure": "a calculated one from the Materials Project"}, "values": {"mean_charges_e": {"Cs": 0.89, "Al": 2.58, "Si": 3.34, "O": -1.7}, "mean_basin_volumes_Å3": {"Cs": 35.8, "Al": 3.5, "Si": 2.7, "O": 17.9}}, "ground_state": {"method": "r²SCAN", "program": "our DFT code", "energy_above_hull_meV_per_atom": 0, "magnetic_order": "none"}, "run_times": {"this_property": ["Our DFT code, r²SCAN single point with Bader charges (28 atoms, 90 k-points): 16 s on 16 vCPUs (AMD EPYC)."]}}